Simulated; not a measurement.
{"material": "A free film of polar orthorhombic (Pca2₁) ZrO2 with (111) faces, 3 layers of cations thick, with its lattice free, bare", "series": ["A free film of polar orthorhombic (Pca2₁) ZrO2 with (111) faces, 3 layers of cations thick, bare. What changes is the strain.", "A free film of polar orthorhombic (Pca2₁) ZrO2 with (111) faces, with its lattice free, bare. What changes is the thickness.", "A free film of a compound in the phase polar orthorhombic (Pca2₁) with (111) faces, 3 layers of cations thick, with its lattice free, bare. What changes is the compound.", "A free film of ZrO2 with faces that come from the fluorite cube's {111}, 3 layers of cations thick, with its lattice free, bare. What changes is the phase and its face."], "method": "Plane-wave PAW DFT in VASP 6.6.1, with static nuclei and a 600 eV cutoff, on a neutral periodic film of Zr12O24 with 14 Å of vacuum and a dipole correction. It was cut from the crystal's r²SCAN+rVV10 structure (indexed on a cell of 5.273, 5.062 and 5.085 Å at 90.0°, 90.0° and 90.0°), with a face of 7.175 × 7.310 Å at 60.8°. Energies are on a 1×2 k-mesh that is shifted off Γ. Levels are on a 2×2 one with Γ, which can miss a band's edge, and so are HSE06's energies, as differences from r²SCAN+rVV10's. One-shot HSE06 is HSE06's energy and levels on r²SCAN+rVV10's orbitals, without self-consistency. There is no vibrational energy, substrate or electrode. It began as the film that was found at that lattice with the help of the learned potential PET-MAD, whose search is in its own record, and r²SCAN+rVV10 then relaxed its atoms and its face's cell, with steps from PET-MAD. Areas are those before that, and its bonds are compared with the crystal's with that strain undone. Every atom was free, with no symmetry. The other functionals' values are single points on that structure and on its crystal's. By our own marks, a film keeps its phase if at most a twentieth of its middle layers' bonds break, as few are new, and as vectors they lie within 0.35 Å of the crystal's on average. A bond that moves by over 1.2 Å counts as broken.", "known_errors": ["r²SCAN+rVV10's bare surface energies, as means over Wulff shapes, against 17 measured on oxides, nearly all by calorimetry on powders: 28% off on average (our mark is 25%), and 7 are too large in size; the changes between them are 79% off (mark 50%), and 37 of 49 go the right way. This missed our marks. The measurements disagree too: monoclinic ZrO2 has 3.45 J/m² by its heat of solution (Radha et al., 2009), and 1.93 by that of adsorbing water (Drazin and Castro, 2015).", "r²SCAN+rVV10's shifts of the outer atoms, against 18 from diffraction on TiO2, Al2O3, MgO and ZnO: 64% off on average (our mark is 40%), and 12 are too large in size; 16 of 18 have the right sign. This missed our marks.", "The crystals' ionisation energies in HSE06, one-shot or self-consistent, against 9 from photoemission on oxides and GaN: 7% off on average (our mark is 10%), and 3 are too large in size; the changes between them are 71% off (mark 50%), and 24 of 27 go the right way. This missed our marks.", "A search with twice the effort, from another seed, found a lower form, by over 0.02 J/m², in 0 of 40 bare films that keep their phase. The largest gain was 0.00 J/m², or 0% of their mean surface energy.", "The records give the forms so found, but a film with no such start may have missed as much.", "In PBEsol, Quantum ESPRESSO's energies for each area differ from VASP's by 1.1% on average, in 82 of our bare films.", "On average over the 319 of our bare ZrO2 films that had both, one-shot HSE06 differs from self-consistent HSE06 by 0.2% in the energy for each area, +0.05 eV (+0.6%) in the ionisation energy and +0.12 eV (+2.4%) in the gap."], "doubts": ["Some of these results are doubtful; see the notes after them."], "thickness_at_the_crystal's_density_nm": 0.89, "r²SCAN+rVV10_phase": "Of the 53 bonds that its middle has as cut, it has broken 2, and it has made 5 new. As vectors they lie 0.51 Å from the crystal's. The coordination there is 7.0. So it has left its phase, as it was cut. Of the compound's crystals that we calculated, each turned and strained to fit, the nearest to its middle is cubic P-43m (the rhombohedral R3m phase before any strain), with the atoms a root-mean-square 0.15 Å off, and the next is tetragonal (P4₂/nmc), at 0.18 Å. That is no close fit.", "energies": {"about": "The film's energy over that of its crystal, for the area of its two faces, so it's their mean.", "excess_energy_J_per_m2": {"r²SCAN+rVV10": 1.237, "r²SCAN": 1.056, "PBEsol": 0.956, "LDA": 1.083, "one-shot HSE06": 0.944, "HSE06": 0.939, "spread_as_percent_of_the_main_value": 24}, "the_compound's_usual_phase": "monoclinic (P2₁/c)", "the_film's_energy_over_that_phase's_crystal_meV_per_cation": {"r²SCAN+rVV10": 623.8, "r²SCAN": 552.6, "PBEsol": 507.5, "LDA": 555.4, "one-shot HSE06": 511.7, "HSE06": 509.8}, "its_own_crystal's_part_of_that_meV_per_cation": {"r²SCAN+rVV10": 34.8, "r²SCAN": 50.0, "PBEsol": 52.3, "LDA": 40.1, "one-shot HSE06": 62.4, "HSE06": 62.7}}, "r²SCAN+rVV10_stress": {"principal_strains_percent": [-4.52, -7.07], "energy_gained_by_freeing_the_lattice_meV_per_cation": 135.1}, "r²SCAN+rVV10_polarisation": {"the_crystal's_bound_charge_by_formal_charges": "0.91 e on each face of the cell (32 μC/cm²), positive on the bottom"}, "levels_eV": {"the_top's_vacuum_over_the_bottom's": {"r²SCAN+rVV10": 0.0, "r²SCAN": 0.0, "PBEsol": 0.0, "LDA": 0.0, "HSE06": 0.0}, "about_the_edges": "Against the vacuum beside each face. The film's own edges are its last filled and first empty levels, wherever in the film they lie.", "the_film's_own_edges": {"r²SCAN+rVV10": {"top": {"ionisation_energy": 7.43, "electron_affinity": 2.93}, "bottom": {"ionisation_energy": 7.43, "electron_affinity": 2.93}, "gap": 4.5}, "one-shot HSE06": {"top": {"ionisation_energy": 8.18, "electron_affinity": 2.44}, "bottom": {"ionisation_energy": 8.18, "electron_affinity": 2.44}, "gap": 5.74}, "HSE06": {"top": {"ionisation_energy": 8.14, "electron_affinity": 2.5}, "bottom": {"ionisation_energy": 8.14, "electron_affinity": 2.5}, "gap": 5.64}}}, "r²SCAN+rVV10_structure": {"about": "Coordinations are Hoppe's effective ones, with their weighted bond lengths. An anion's charge is Bader's, with its hydrogens'. A face's anions are those down to 1.2 Å under its outer layer of cations.", "space_group_within_0.05_A": "C2/m", "its_cut_leaves_two_like_faces": false, "the_crystal": {"coordination": 6.8, "bond_A": 2.148, "bader_charge_e": 2.68, "anions": ["4 O on 3 cations at 2.12 Å, -1.33 e", "4 O on 4 cations at 2.19 Å, -1.35 e"]}, "layers_of_cations_from_the_top": {"coordination": [6.6, 7.0, 6.6], "bond_A": [2.157, 2.142, 2.157], "bader_charge_e": [2.67, 2.68, 2.67]}, "spacings_between_them_A": [3.203, 3.203], "their_changes_from_the_crystal's_percent": [8.0, 8.0], "each_face's_anions_and_any_foreign_ones_inside": {"top": ["5 O on 3 cations at 2.15 Å, -1.33 e", "3 O on 4 cations at 2.20 Å, -1.35 e"], "bottom": ["5 O on 3 cations at 2.15 Å, -1.33 e", "3 O on 4 cations at 2.20 Å, -1.35 e"]}, "cell_A": [[6.85, 0.014, 0.0], [3.423, 5.935, 0.0], [0.0, 0.0, 22.3]], "fractional_positions": {"O": "0.0994 0.7186 0.6870; 0.6215 0.7062 0.6836; 0.0854 0.2441 0.6833; 0.6103 0.2339 0.6753; 0.4273 0.0478 0.6154; 0.9734 0.0309 0.6044; 0.4094 0.5962 0.6036; 0.9443 0.5681 0.6012; 0.7656 0.3854 0.5433; 0.3019 0.3646 0.5399; 0.7427 0.9254 0.5394; 0.2839 0.9090 0.5224; 0.0981 0.7193 0.4776; 0.6395 0.7029 0.4607; 0.0802 0.2638 0.4601; 0.6165 0.2428 0.4567; 0.4378 0.0601 0.3988; 0.9728 0.0321 0.3964; 0.4087 0.5975 0.3956; 0.9547 0.5807 0.3846; 0.7719 0.3943 0.3247; 0.2968 0.3842 0.3167; 0.7606 0.9223 0.3164; 0.2828 0.9097 0.3130", "Zr": "0.2680 0.8895 0.6578; 0.7732 0.3947 0.6396; 0.2758 0.3912 0.6386; 0.7690 0.8984 0.6385; 0.9396 0.5628 0.5074; 0.4362 0.5691 0.5005; 0.9458 0.0592 0.4995; 0.4425 0.0655 0.4926; 0.6129 0.7301 0.3615; 0.1064 0.2373 0.3614; 0.6091 0.2335 0.3603; 0.1140 0.7389 0.3422"}}, "notes_on_the_results": {"doubts": ["This film has left the phase that it was cut from, so its values are those of what it became, and its energy for each area isn't that phase's surface energy. "]}, "run_times": ["a crystal's r²SCAN+rVV10 relaxation in VASP, with steps from PET-MAD, 10 runs (12 to 24 atoms): 274 to 1,537 s each on 16 vCPUs (AMD EPYC, Intel Xeon).", "a search of the faces with the learned potential PET-MAD, 2 runs (36 atoms): 276 to 459 s each on 16 vCPUs (AMD EPYC, Intel Xeon).", "a film's r²SCAN+rVV10 relaxation in VASP, with steps from PET-MAD, 6 runs (36 atoms): 574 to 2,248 s each on 16 vCPUs (AMD EPYC).", "relaxations with the learned potential PET-MAD (36 atoms): 41 s on 8 vCPUs (AMD EPYC).", "a film's single points in VASP, in r²SCAN+rVV10, r²SCAN, PBEsol and the LDA, with Bader's charges by critic2 (36 atoms): 698 s on 16 vCPUs (Intel Xeon).", "a film's one-shot HSE06 single point in VASP, after one in r²SCAN+rVV10 (36 atoms): 698 s on 16 vCPUs (Intel Xeon).", "a film's HSE06 single point in VASP, after one in r²SCAN+rVV10 (36 atoms): 2,266 s on 32 vCPUs (Intel Xeon).", "a crystal's single points in VASP, in r²SCAN+rVV10, r²SCAN, PBEsol and the LDA, with Bader's charges by critic2 (12 atoms): 209 s on 8 vCPUs (Intel Xeon).", "a crystal's one-shot HSE06 single point in VASP, after one in r²SCAN+rVV10, 3 runs (12 atoms): 171 to 297 s each on 8 vCPUs (AMD EPYC).", "a crystal's HSE06 single point in VASP, after one in r²SCAN+rVV10, 3 runs (12 atoms): 880 to 1,197 s each on 32 vCPUs (AMD EPYC, Intel Xeon).", "a crystal's single points in VASP, in r²SCAN+rVV10, r²SCAN, PBEsol and the LDA, with Bader's charges by critic2, 2 runs (12 atoms): 179 to 240 s each on 16 vCPUs (AMD EPYC).", "a crystal's r²SCAN+rVV10 relaxation in VASP, with steps from PET-MAD, 2 runs (12 atoms): 330 to 446 s each on 8 vCPUs (Intel Xeon)."]}